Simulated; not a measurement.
{"formula": "MgTa2O6", "space_group": "Pmn2_1", "property": "refractive index and optical absorption", "method": {"name": "r²SCAN by independent particles, moved to HSE06's gap, without excitons, local fields, phonons or spin–orbit coupling", "program": "dft", "known_error": "In our tests on 54 crystals with direct gaps over 1.2 eV, it missed the refractive index measured below the gap by 3% on average, while Abbe numbers were about a quarter too high, and absorption near the edge was often only half the measured."}, "notes": ["The onsets share the error of HSE06's gap. In our tests on 35 oxides of early transition metals to which it gave over 4 eV, HSE06's gap was always wider than the measured one, mostly an edge of absorption, by 1.0 eV on average.", "The remaining notes are on the crystal's structure and ground state.", "In a wide-gap oxide of Ti, V, Nb, Ta, Mo or W, the gap in r²SCAN is typically 0 to 15% below the measured edge of absorption, by our tests."], "values": {"refractive_index_at_long_wavelengths": 2.1, "electronic_permittivity": 4.43, "refractive_index_at_589_nm": 2.16, "refractive_index_at_589_nm_by_polarisation": {"along a": 2.17, "along b": 2.19, "along c": 2.11}, "birefringence_at_long_wavelengths": 0.073, "birefringence_at_589_nm": 0.081, "abbe_number": 28, "onset_of_direct_absorption_at_1_per_μm_eV": 4.81, "onset_above_band_gap_eV": 0.14, "onset_of_direct_absorption_at_10_per_μm_eV": 5.08, "direct_absorption_at_589_nm_per_μm": 0, "efficiency_of_an_ideal_solar_cell_0.5_μm_thick_by_direct_absorption_percent": 0.0}, "measured": ["Measured on MgTa2O6 (P42/mnm): refractive index 2.18 (along c, direct focusing in a polarizing microscope).", "Measured on MgTa2O6 (P42/mnm): refractive index 2.07 (in the basal plane, direct focusing in a polarizing microscope)."], "structure": {"cell": {"a": 7.501, "b": 5.493, "c": 5.149}, "sites": [["Mg", "2a", 0, 0.1768, 0], ["Ta", "4b", 0.2475, 0.7387, 0.0233], ["O", "2a", 0, 0.2713, 0.3865], ["O", "2a", 0, 0.7882, 0.1299], ["O", "4b", 0.1827, 0.4356, 0.8545], ["O", "4b", 0.1919, 0.9777, 0.7609]], "relaxed_in": "r²SCAN", "starting_structure": "a calculated one from the Alexandria database"}, "ground_state": {"method": "r²SCAN", "program": "dft", "energy_above_hull_meV_per_atom": 77, "magnetic_order": "none"}, "notes_on_the_results": {"notes": ["Every transition is moved up by 1.05 eV, which makes the least direct gap 4.74 eV, as in HSE06. The band gap in HSE06 is 4.67 eV, and without phonons nothing is absorbed between the two.", "The transition across r²SCAN's least direct gap, at Γ, is weak: its Kane energy 2|p|²/m is 0.52 eV, as a mean over polarisations (0.00 along a, 1.6 along b and 0.00 along c). The first transition at that point whose mean Kane energy is 1 eV or more lies 0.31 eV higher.", "Some polarisation reaches 1 per μm at 4.76 eV, and at 4.94 eV all of them do, a spread of 0.18 eV. By axis, it is first reached at 4.88 eV along a, 4.76 eV along b and 4.94 eV along c.", "Up to 12 eV, the mean ε₂, smoothed, has a peak of 6.8 at 6.1 eV.", "The remaining notes are on the crystal's structure and ground state.", "The crystal lies 77 meV per atom above another structure of this formula, one built by analogy with a form of CdTa₂O₆, in space group Pbcn.", "Another structure of this formula, a measured one (COD 2002433) in space group P4_2/mnm, lies 71 meV per atom below the crystal."]}, "run_times": {"this_property": ["HSE06 single point with band energies (18 atoms, 24 k-points, bands at 7 k-points): 27 s on 16 vCPUs (AMD EPYC).", "r²SCAN single point with independent-particle optics, 2 runs (18 atoms, 90 k-points): 33 s (1 k-point for the optics, 50 empty bands) and 5.7 min (69 empty bands) on 4 vCPUs (AMD EPYC).", "Together these used 32 vCPU-minutes."]}}